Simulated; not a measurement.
{"formula": "Cs2HfF6", "space_group": "P-3m1", "property": "point defect", "of": {"defect": "Cl on F's site"}, "method": {"name": "HSE06 supercell at one k-point, with the atoms held where r²SCAN left them after a search in PBEsol, and corrected for its size", "program": "VASP 6.6.1, with our DFT code for the band gap and the permittivities, and pydefect 0.10.1 for the correction"}, "notes": ["Charges from +2 to −2 were calculated, in a supercell of 54 atoms whose images lie 10.0 Å apart. There, at one mean-value k-point, away from Γ, VASP relaxed 17 defect structures with PBEsol, and then, with r²SCAN, the best at each charge that the defect held. A relaxation stops, often at its first step in the second functional, once it is predicted to gain under 4 meV more in the first or 8 meV in the second, and that gain is counted. One that runs out of steps may have up to 50 meV left. The size correction (after Kumagai and Oba) uses a static permittivity of 7.2 to 7.5 by axis.", "An electron that might trap itself beside it wasn't sought. Only the nearest neighbours are listed, so longer bonds may be left out.", "The remaining notes are on the crystal's structure and ground state.", "The gap of a halide in r²SCAN is typically 25 to 35% too narrow, by our tests."], "caution": "Some of these results are doubtful; see the notes after them.", "values": {"host_band_gap_eV": 9.58, "stable_charges": null, "transition_levels": [{"charges": "+2/0", "above_valence_band_eV": 1.84, "below_conduction_band_eV": 7.74}, {"charges": "0/-1", "above_valence_band_eV": null, "below_conduction_band_eV": null}, {"charges": "-1/-2", "above_valence_band_eV": null, "below_conduction_band_eV": null}]}, "structure": {"cell": {"a": 6.382, "c": 4.982}, "sites": [["Cs", "2d", "1/3", "2/3", 0.3033], ["Hf", "1a", 0, 0, 0], ["F", "6i", 0.1514, 0.8486, 0.7778]], "relaxed_in": "r²SCAN", "starting_structure": "a measured one from the Crystallography Open Database"}, "ground_state": {"method": "r²SCAN", "program": "our DFT code", "energy_above_hull_meV_per_atom": 0, "magnetic_order": "none"}, "notes_on_the_results": {"notes": ["VASP then ran HSE06 on five of the defect's structures and on the perfect cell, with the atoms held. Those are the states that were stable in r²SCAN or might become so, and the hybrid hasn't tested any other charge. The valence-band top is the perfect cell's highest level, moved by r²SCAN's step from its k-point to the true top, and the gap of 9.6 eV is HSE06's by our DFT code. These values leave out spin–orbit coupling, which narrows the ground state's gap by 0.06 eV.", "The study in r²SCAN has these doubts. At a charge of −1, but for the move of the conduction-band bottom to HSE06's, electrons are bound hardly more deeply than in the perfect crystal, if at all, and may lie on the host. So that charge isn't counted. Whether a charge more negative than 0 is stable isn't known, since that turns on an energy that this method can't give. The hybrid ran only on its structures, so a level beside a charge of −1 isn't settled here either.", "As the Fermi level rises through the gap, the defect's charge seems to go from +2 to 0, then −1, then −2. (+2/0) lies 1.84 eV above the valence-band top and 7.74 eV below the conduction-band bottom. It takes more than one electron at once, but there the charge +1 lies 0.06 eV higher, so near that a negative U isn't shown. (0/−1) isn't settled, and came out 9.36 eV above the valence-band top and 0.21 eV below the conduction-band bottom. (−1/−2) isn't settled, and came out 9.54 eV above the valence-band top and 0.03 eV below the conduction-band bottom.", "Counting from the valence-band top, the study from r²SCAN's energies, in the same gap, has (+2/+1) at 1.72 eV; (+1/0) at 1.89 eV; (0/−1) at 9.20 eV; (−1/−2) at 9.54 eV. Not all of that study's levels are settled.", "At a charge of 0, it has 1 Hf at 2.46 Å and 4 Cs at 3.21 to 3.36 Å, where F had 1 Hf at 2.01 Å and 4 Cs at 3.10 to 3.30 Å. At a charge of −1, with one unpaired electron and 83% of the atoms' spin on two Hf, it has 1 Hf at 2.59 Å, 4 F at 2.99 to 3.12 Å and 4 Cs at 3.21 to 3.38 Å, where F had 1 Hf at 2.01 Å, 4 F at 2.78 to 2.90 Å and 4 Cs at 3.10 to 3.30 Å. At a charge of −2, it has 1 Hf at 2.80 Å, 4 F at 2.96 to 3.14 Å and 4 Cs at 3.16 to 3.41 Å, where F had 1 Hf at 2.01 Å, 4 F at 2.78 to 2.90 Å and 4 Cs at 3.10 to 3.30 Å, and 2 Hf atoms have moved 0.7 to 0.8 Å away from the defect's site. At a charge of +2, it has 2 F at 1.81 to 1.96 Å, where F had 1 Hf at 2.01 Å (of which 1 Hf is now 2.96 Å away), and lies 1.2 Å off the site, and 3 F atoms have moved 1.4 to 1.8 Å off their sites.", "At a charge of +2 at least one starting structure didn't settle, or rearranged the whole cell, and is left out. That near the conduction-band bottom, and at so high a charge, (−1/−2) may not lie in the gap at all, given the error of the correction for the cell's size.", "In the study in r²SCAN, the last hole at a charge of +2 is bound hardly more deeply, if at all, than one that traps itself in the perfect crystal, which gains 1.89 eV with its self-interaction avoided. So it may belong or pass to the host, and that charge may not be stable. HSE06 often makes so wide a gap too narrow, by a few tenths of an eV or, in the widest, by over 2 eV, so levels may lie further from one edge or both than is given, and one just inside the true gap may be missed.", "The remaining notes are on the crystal's structure and ground state.", "Learned potentials relaxed some other structures of this formula and put them higher, and DFT didn't calculate them, so one may still be lower."], "on_the_method": {"known_error": "This sort of defect wasn't checked systematically, but donors' levels deeper than 0.1 eV were 0.3 eV from measured ones on average, and anion vacancies' 0.5 eV."}}, "run_times": {"this_property": ["Our DFT code, r²SCAN single point (9 atoms, 60 k-points): 3 s on 4 vCPUs (Intel Xeon Platinum 8488C).", "Our DFT code, HSE06 single point with band energies (9 atoms, 36 k-points, bands at 2 k-points): 36 s on 16 vCPUs (Intel Xeon).", "Our DFT code, r²SCAN single point with band energies (9 atoms, 150 k-points, bands at 4 k-points): 8 s on 4 vCPUs (Intel Xeon 6975P-C).", "Our DFT code, r²SCAN DFPT Γ-point phonons, permittivity and Born charges with their ground state (9 atoms, 60 k-points, further k-points of its own for the field's response): 32 s on 4 vCPUs (AMD EPYC).", "pydefect, finite-size charge corrections, 21 runs: 2 to 4 s each on 4 vCPUs, summing to 48 s.", "Its runs, timed or not, include those on the perfect crystal, and the semilocal search for the defect's structures."]}}